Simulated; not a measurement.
{"formula": "Ca2PtRhO6", "space_group": "C2/m", "property": "band gap", "method": {"name": "HSE06, without phonons or spin–orbit coupling", "program": "dft", "known_error": "In our one test on a magnet of a 4d or 5d metal HSE06's gap was about 2 eV wider than the measured one, and in 44 magnetic insulators of 3d metals it missed by 0.7 eV on average."}, "notes": ["Whether the gap is direct is judged in the zone of the magnetic cell, which is twice as large as the crystal's primitive cell and folds its bands.", "Spin–orbit coupling, which is left out, may change this gap.", "An atomic sphere holds only a third to three quarters of a 4d or 5d ion's spin.", "The remaining notes are on the crystal's structure and ground state.", "The magnetic orders were compared without spin–orbit coupling, which is strong on Rh, and can change which is lowest.", "r²SCAN can choose the wrong magnetic order, or give one to a crystal that really has none."], "caution": "Some of these results are doubtful; see the notes after them.", "values": {"band_gap_eV": 1.57, "gap_type": "direct", "least_direct_gap_eV": 1.57, "band_gap_with_spin_orbit_eV": null, "sizes_of_the_largest_moments_within_atomic_spheres_μB": {"Rh": 0.54, "O": 0.12}}, "structure": {"cell": {"a": 9.874, "b": 3.126, "c": 7.289, "beta": 90.42}, "sites": [["Ca", "4i", 0.2489, 0, 0.2572], ["Pt", "2a", 0, 0, 0], ["Rh", "2c", 0, 0, 0.5], ["O", "4i", 0.0776, 0, 0.7475], ["O", "4i", 0.3703, 0, 0.9554], ["O", "4i", 0.3727, 0, 0.5513]], "relaxed_in": "r²SCAN", "starting_structure": "a calculated one, made by putting other elements into a structure from the Materials Project or the Crystallography Open Database and relaxing it with the learned potential PET-OMat"}, "ground_state": {"method": "r²SCAN", "program": "dft", "energy_above_hull_meV_per_atom": 0, "band_gap_eV": 0.22, "band_gap_with_spin_orbit_eV": 0.23, "magnetic_order": "antiferromagnetic"}, "notes_on_the_results": {"notes": ["HSE06 can hold up moments and open a false gap in a compound of a 4d or 5d metal that is really a metal, as many ruthenates and molybdates are.", "HSE06 with spin–orbit coupling isn't set up here for magnets. The change that the coupling makes in r²SCAN would leave a gap of 1.58 eV, but what it does to this partly filled shell there needn't hold in HSE06."]}, "run_times": {"this_property": ["HSE06 single point with band energies, 2 runs (20 atoms, 54 k-points, spin-polarised): 58 s (bands at 7 k-points) and 1.9 min (bands at 5 k-points) on 16 vCPUs (AMD EPYC)."]}}